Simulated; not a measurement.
{"formula": "CaNi5In7", "space_group": "Imm2", "property": "electric field gradients and quadrupole couplings", "method": {"name": "r²SCAN", "program": "our DFT code", "known_error": "In our tests on 74 crystals, 83 quadrupole couplings of various elements lay typically 10% from the measured ones, and within 25% four times in five, though small ones can be far off."}, "notes": ["The gradients are for atoms at rest. Vzz is the tensor's principal value of largest size. A coupling is the size of eQVzz/h, for the isotope's tabulated quadrupole moment Q (Stone, IAEA, INDC(NDS)-0833, 2021). A site's number counts its element's sites in the structure's order.", "Spin–orbit coupling is left out, which can move the gradients at and beside In. In our tests it moved some heavy elements' by next to nothing, and Bi's in Bi₂Se₃ by over half."], "caution": "Some of these results are doubtful; see the notes after them.", "values": {"sites": {"Ca": {"Vzz_1e21_V_per_m2": 0.72, "asymmetry": 0.26, "isotope": "43Ca", "quadrupole_coupling_size_MHz": 0.713, "highest_NQR_line_MHz": 0.152}, "Ni1": {"Vzz_1e21_V_per_m2": 2.28, "asymmetry": 1.0, "isotope": "61Ni", "quadrupole_coupling_size_MHz": 8.92, "highest_NQR_line_MHz": 5.14}, "Ni2": {"Vzz_1e21_V_per_m2": 1.38, "asymmetry": 0.33, "isotope": "61Ni", "quadrupole_coupling_size_MHz": 5.4, "highest_NQR_line_MHz": 2.75}, "In1": {"Vzz_1e21_V_per_m2": 6.73, "asymmetry": 0.42, "Vzz_axis": "along a", "isotope": "115In", "quadrupole_coupling_size_MHz": 126, "highest_NQR_line_MHz": 20.6}, "In2": {"Vzz_1e21_V_per_m2": -4.91, "asymmetry": 0.69, "Vzz_axis": "along b", "isotope": "115In", "quadrupole_coupling_size_MHz": 91.7, "highest_NQR_line_MHz": 14.7}, "In3": {"Vzz_1e21_V_per_m2": 14.9, "asymmetry": 0.62, "Vzz_axis": "along c", "isotope": "115In", "quadrupole_coupling_size_MHz": 278, "highest_NQR_line_MHz": 44.8}, "In4": {"Vzz_1e21_V_per_m2": 11.1, "asymmetry": 0.93, "Vzz_axis": "along b", "isotope": "115In", "quadrupole_coupling_size_MHz": 208, "highest_NQR_line_MHz": 32.1}, "In5": {"Vzz_1e21_V_per_m2": -10.0, "asymmetry": 0.78, "Vzz_axis": "at 45° to its shortest bond (to Ni)", "isotope": "115In", "quadrupole_coupling_size_MHz": 187, "highest_NQR_line_MHz": 29.6}}}, "structure": {"cell": {"a": 5.411, "b": 9.236, "c": 9.162}, "sites": [["Ca", "2a", 0, 0, 0], ["Ni", "2b", 0, 0.5, 0.2645], ["Ni", "8e", 0.2413, 0.2532, 0.751], ["In", "2a", 0, 0, 0.3446], ["In", "2a", 0, 0, 0.6744], ["In", "2b", 0, 0.5, 0.7324], ["In", "4d", 0, 0.3048, 0.4831], ["In", "4d", 0, 0.3367, 0.0223]], "relaxed_in": "r²SCAN", "starting_structure": "a calculated one from the Alexandria database"}, "ground_state": {"method": "r²SCAN", "program": "our DFT code", "energy_above_hull_meV_per_atom": 109, "magnetic_order": "none"}, "notes_on_the_results": {"notes": ["By Löwdin's projections, In3's p orbital along the axis of Vzz holds 0.67 electrons, and the two across it 0.86 each on average; In4's p orbital along the axis of Vzz holds 0.67 electrons, and the two across it 0.84 each on average; In5's p orbital along the axis of Vzz holds 0.87 electrons, and the two across it 0.69 each on average. These counts move charge from anions to cations, so they compare only between sites with like neighbours, and to about 0.03 electron. In our tests an imbalance of under 0.2 electron followed the gradient poorly.", "The gradient at Ni1 and Ni2 is less sure than the known error says. In our repeats of gradients over 0.3 × 10²¹ V/m² that passed our other checks, our DFT code's and VASP's sizes differed by over a quarter at 17 of 48 sites of Ni and 12 of 44 of Ir, against 4% of all others.", "At Ca, Ni1 and Ni2, a coarser mesh of k-points may change the gradient by up to a quarter, or by 0.04 × 10²¹ V/m² where it is small.", "Where the asymmetry is near 1, Vzz's sign and axis say little."]}, "run_times": {"this_property": ["Our DFT code, r²SCAN single point with electric field gradients, 2 runs (13 atoms): 30 s (384 k-points) and 34 s (864 k-points) on 16 vCPUs.", "Our DFT code, r²SCAN single point (13 atoms, 384 k-points): 38 s on 16 vCPUs (Intel Xeon).", "Together these used 27 vCPU-minutes."]}}